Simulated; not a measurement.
{"step": "Rh(EtCp)(chd)* → Rh(EtCp)* + chd*", "covered_by": "CO*, 13 in the cell, or 7.3 a nm²", "abbreviations": {"EtCp": "ethylcyclopentadienyl, C7H9", "chd": "1,3-cyclohexadiene, C6H8"}, "face": "Rh(211)", "about": "Part of a network of reactions for the thermal atomic layer deposition of Rh on itself. The slab was cut from the crystal at rev-vdW-DF2's lattice (a = 3.811 Å), and is 8.4 Å thick, with its lowest 50% of atoms held. It has (111) terraces three atoms wide, between (100) steps. In rev-vdW-DF2's tests of this slab with Cl, CO and an adatom, a finer k-mesh than the energies' moved an energy of adsorption by up to 0.02 eV (1.3%), a wider cell (where the site was the same) by 0.006 eV (0.4%), and more held layers by 0.03 eV (1.7%), where the percentages are of those energies' mean size. The clean slab has no moment in rev-vdW-DF2, but r²SCAN+rVV10 has a magnetic state that is 2 meV an atom lower, which isn't used.", "method": "Plane-wave PAW DFT in our DFT code. rev-vdW-DF2 made the structures and vibrations, from starts that learned potentials proposed, and r²SCAN+rVV10, optB88-vdW and RPBE are single points on those structures. optB88-vdW is close kin to rev-vdW-DF2, so their agreement shows little. RPBE has no dispersion, so it binds large fragments too weakly, to the slab and to each other. A star marks what is adsorbed. Energies are electronic, with no zero-point energy unless they say so. PET-MAD ran with D3 dispersion. The slab is Rh120, with its lowest 60 atoms held, in a cell of 1.78 nm² by 27.5 Å, with a dipole correction. Its k-mesh is 2×2 shifted for structures and 2×2 shifted for energies, which are extrapolated from a Gaussian smearing of 0.2 eV. Each energy had a search for lower electronic states. rev-vdW-DF2's also tested for a magnet, and the other methods have spin only where it found one. In a bond or a structure the slab's atoms are marked (s) and the layer's (l), and z is from the slab's highest atom under the layer alone. Atoms count as bonded within 1.22 times the sum of their covalent radii plus 0.1 Å, and hollows of different stacking aren't told apart. Wavenumbers are with the slab held still, so by the reduced mass the stretch of a bond to one of its atoms is too low, by up to about half where that atom is much the lighter. The layer is held still too, so the stretch of a heavy atom's bond to one of its light atoms can be several times too low. The layer's copies are spectators, and whatever the equation names is added to them. Every structure has that same count, which stay whole on the slab but are arranged anew, and its energy is taken against the layer alone, as its own search arranged it, which needn't be the lowest way. What is added can squeeze the spectators into the rest of a small cell, which can cost more than on a wide face at this coverage. Only a metal atom that is added, bare or in a complex, may bond to spectators, and not if one of its ligands is their like. Any other bond to one counts as another species, and so as another step. Whether such a layer would form, or last at a process's temperature, isn't tested here. Each reactant and product is at its lowest found, in a cell of its own with the whole layer. But Rh(EtCp)(chd)* was sought by landing the free molecule, so a lower form may lie behind a barrier. A path may pass through such a form, and the values still count from the given one.", "the_layer_alone_in_rev-vdW-DF2": {"copies_by_their_bonds": {"C to 2 Rh": 9, "C to 3 Rh": 4}}, "search": "The learned potential PET-MAD began 32 scans, tried tops in 144 further arrangements of the spectators, and refined the lowest. Another search began from a low pose of Rh(EtCp)(chd)* that DFT had relaxed. DFT tried only the lowest few paths, and a lower one may exist. Moves between sites, of the spectators too, are taken to be faster than the step.", "known_errors": ["Against 15 barriers of small molecules on Ru, Rh, Ir and NiAl, derived from measurements (three are those of functionals that match molecular beams, one of them RPBE), the mean absolute error was 0.41 eV (46% of the mean size) in rev-vdW-DF2, 0.50 (55%) in r²SCAN+rVV10, 0.35 (39%) in optB88-vdW and 0.16 (18%) in RPBE. On average rev-vdW-DF2 put the 7 from the gas 0.56 eV (77%) too low, the 5 splittings on the surface 0.29 eV (31%) too low and the 3 recombinations 0.28 eV (22%) too high. In rev-vdW-DF2, 29 differences between them of over 0.2 eV (0.87 on average) were 58% off, and 86% had the right sign. So rev-vdW-DF2 missed our pass mark (0.2 eV and 25%, with differences under 50% off and 85% right in sign). RPBE met it. Trends between faces are barely tested. No measured case had a halogen, a precursor or a large ligand, or was on Mo or a silicide.", "In all 26 whole reactions that were checked against tabulated enthalpies (of metal halides, carbonyls and RuO₄), all four methods put the way from the gaseous precursor to the film too far uphill, by a mean 1.6 to 1.9 eV a molecule (47% to 57% of the mean size). Their spread doesn't show this error, and how it's shared among the steps is unknown.", "That check is of clean faces. Among spectators only two values were checked, water's binding among O on Ru and CO's barrier to burning among O on Rh (with 0.44 of a layer, against the measured 0.5), and the mean absolute error was 0.18 eV (20% of the mean size) in rev-vdW-DF2, 0.33 (37%) in r²SCAN+rVV10, 0.18 (21%) in optB88-vdW and 0.27 (30%) in RPBE. These are too few for a pass.", "A lower arrangement may exist. A fragment that is no step's reactant has seldom had such a start.", "Of 161 random states and tops on covered faces, a search twice as long from another seed found one lower by over 0.1 eV for 29 (18%), by 1.12 eV at most, and only a higher one for 25. It found one for 1 of the 2 that had none.", "In 14 random cases with no spin in the narrower cells, VASP's r²SCAN+rVV10 gave the saddles' heights over their two ends within 0.008 eV of this program's on average (1.0% of their mean size), and 0.04 eV at worst."], "outcome": "The top is a saddle that was converged on DFT's forces, with a negative curvature along its mode. DFT relaxations from its two sides gave the structures before and after it. Those could stop at 0.05 eV/Å, so either may be a shelf and no true minimum.", "top_above_the_reactants_eV": {"covered": {"rev-vdW-DF2": 1.25, "r²SCAN+rVV10": 1.24, "optB88-vdW": 1.28, "RPBE": 1.69, "range": "0.45 eV, 33% of their mean size (0.04 eV without RPBE)"}, "clean": {"rev-vdW-DF2": 0.13, "r²SCAN+rVV10": 0.15, "optB88-vdW": 0.06, "RPBE": 0.04}}, "top_above_the_free_molecule_eV": {"covered": {"rev-vdW-DF2": -1.45, "r²SCAN+rVV10": -1.99, "optB88-vdW": -1.54, "RPBE": 2.65, "range": "4.64 eV, 243% of their mean size (0.54 eV without RPBE)", "signs": "differ, but only by RPBE's"}, "clean": {"rev-vdW-DF2": -3.49, "r²SCAN+rVV10": -4.09, "optB88-vdW": -3.5, "RPBE": -0.41}}, "entrance": "PET-MAD pressed the molecule through the layer onto the slab and lifted it off in several ways, and DFT relaxed only the highest point of the lowest one or two, with the height of its centre held and springs that keep its bonds from stretching far, which can raise it. A point whose layer then moved by over 0.8 Å is passed over, so the easiest way in may be lower. It lay 4.6 Å from the slab, and at -0.36 eV against the free molecule in rev-vdW-DF2. So no clear barrier over the gas was seen, but the potential may hide one further in. The layer moved by up to 0.3 Å in that relaxation, so a point further in may lie higher.", "rates": {"about": "By transition-state theory, at kT/h over the highest in free energy of the top and the two sides, with no tunnelling, diffusion or count of equivalent paths. Where two fragments meet, a constant is per site, and is to be multiplied by both coverages. The adsorbate's atoms vibrate harmonically on a rigid slab, with imaginary modes and those under 50 cm⁻¹ raised to that, which understates the entropy of what is loosely bound. They leave out the layer's own vibrations and the entropy of its arrangements. The products apart have no energy here, so no rise to them is counted.", "°C": [200, 300, 400], "forward": {"rev-vdW-DF2_zero_point_change_to_the_top_eV": -0.09, "rev-vdW-DF2_prefactor_over_the_top_at_300_°C_per_s": "5.4e+12", "log10_rate_constant_per_s": {"rev-vdW-DF2": [0.3, 2.5, 4.1], "r²SCAN+rVV10": [0.4, 2.6, 4.2], "optB88-vdW": [0.0, 2.2, 3.8], "RPBE": [-4.3, -1.3, 0.8], "range": [4.7, 3.9, 3.4], "range_without_RPBE": [0.4, 0.4, 0.4]}}, "from_the_gas": {"about": "Of an ideal gas that is trapped at every collision, and then either leaves or takes this step, on 15 sites a nm². It assumes a free way to where the path begins, which may be a ready hole in the layer, so the real chance may be orders of magnitude lower.", "collisions_per_site_and_s_at_10_Pa": [4900.0, 4400.0, 4100.0], "log10_chance_per_collision_if_the_way_in_is_free": {"rev-vdW-DF2": [0.0, 0.0, 0.0], "r²SCAN+rVV10": [0.0, 0.0, 0.0], "optB88-vdW": [0.0, 0.0, 0.0], "RPBE": [-34.0, -29.0, -25.5], "range": [34.0, 29.0, 25.5], "range_without_RPBE": [0.0, 0.0, 0.0]}}}, "in_rev-vdW-DF2": {"apart": {"Rh(EtCp)(chd)*": "Rh to 3 Rh; C to 1 Rh (×3)"}, "along_the_path": {"before": {"eV_against_the_top_on_the_structures_mesh": -0.45, "parting_Rh1–C20_Å": 2.15, "bonded": "Rh to 3 Rh; C to 1 Rh (×5)"}, "top": {"eV_against_the_top_on_the_structures_mesh": 0.0, "parting_Rh1–C20_Å": 2.49, "bonded": "Rh to 3 Rh; C to 1 Rh (×5)"}, "after": {"eV_against_the_top_on_the_structures_mesh": -0.21, "parting_Rh1–C20_Å": 2.96, "bonded": "Rh to 3 Rh; C to 1 Rh (×7)"}}, "at_the_top": {"bonds_to_the_slab_Å": {"Rh1–Rh(s)": [2.48, 2.73, 2.84], "C10–Rh(s)": [2.13], "C12–Rh(s)": [2.24], "C14–Rh(s)": [2.2], "C18–Rh(s)": [2.23], "C30–Rh(s)": [2.31]}, "own_bonds_Å": {"C2–C6": 1.54, "Rh1–C9": 2.17, "C6–C9": 1.5, "C9–C10": 1.48, "C10–C12": 1.47, "C12–C14": 1.43, "Rh1–C16": 2.12, "C9–C16": 1.45, "C14–C16": 1.47, "Rh1–C20": 2.49, "C18–C20": 1.47, "C20–C22": 1.38, "C22–C24": 1.49, "C24–C27": 1.54, "C18–C30": 1.4, "C27–C30": 1.5}, "bader_charge_e": 0.57, "bader_charges_e": {"Rh1": 0.23, "C2": 0.03, "C6": 0.06, "C9": -0.06, "C10": -0.11, "C12": -0.08, "C14": -0.08, "C16": -0.09, "C18": -0.12, "C20": -0.17, "C22": -0.03, "C24": 0.03, "C27": 0.04, "C30": -0.05}, "work_function_eV": {"the_layer_alone": 6.81, "with_it": 5.4}, "wavenumbers_cm-1": "42 51 67 72 80 92 105 117 124 132 139 153 190 209 214 239 272 329 333 342 362 456 496 525 550 565 583 642 682 757 759 770 771 775 798 812 820 860 874 887 893 911 924 938 954 964 979 991 1013 1023 1034 1046 1118 1143 1149 1174 1175 1227 1234 1271 1281 1295 1295 1313 1331 1336 1361 1372 1383 1384 1408 1425 1443 1451 1460 1513 2706 2910 2912 2925 2936 2939 2953 2974 2992 3022 3032 3037 3050 3090 3105 3121 3123", "to_the_nearest_spectators_Å": ["H31–O(l) 2.24", "H23–O(l) 2.32", "H11–O(l) 2.45"], "structure_Å": "Rh1 0.00 0.00 1.43; C2 2.80 -1.54 4.51; H3 2.91 -0.63 5.12; H4 2.62 -2.39 5.18; H5 3.75 -1.73 3.99; C6 1.64 -1.42 3.51; H7 0.68 -1.33 4.05; H8 1.58 -2.34 2.91; C9 1.81 -0.23 2.60; C10 2.99 -0.06 1.72; H11 3.87 -0.71 1.82; C12 3.14 1.38 1.49; H13 4.09 1.85 1.22; C14 2.05 2.08 2.11; H15 2.07 3.13 2.38; C16 1.22 1.08 2.79; H17 0.57 1.36 3.62; C18 -2.91 0.63 1.26; H19 -2.30 1.32 0.67; C20 -2.38 -0.72 1.47; H21 -1.75 -1.20 0.68; C22 -2.71 -1.45 2.59; H23 -2.27 -2.44 2.72; C24 -3.63 -0.95 3.65; H25 -4.47 -1.67 3.70; H26 -3.13 -1.07 4.62; C27 -4.16 0.49 3.47; H28 -3.71 1.14 4.24; H29 -5.25 0.53 3.67; C30 -3.84 1.16 2.17; H31 -3.96 2.24 2.18; Rh(s) -0.29 0.16 -1.03; Rh(s) 1.56 1.87 -0.02; Rh(s) 2.12 -0.71 -0.12; Rh(s) -4.86 0.63 0.17; O(l) -2.42 3.68 1.43; O(l) -0.89 -3.80 1.45; O(l) 5.21 -2.71 1.35"}}, "notes": ["Rh(EtCp)(chd)* is bound differently on the clean face (Rh to 5 Rh; C to 1 Rh (×4); C to 2 Rh), so the two faces' values are of unlike states.", "In RPBE the reactant lies above the free molecule at this structure, so barriers and rates from that state mean little there."], "doubts": ["Some of these results are doubtful; see the notes after them."], "notes_on_the_results": {"doubts": ["Rh(EtCp)(chd)* on the clean face has a ring that lies on the slab, and holds its Rh by only one carbon, so it's well on the way to splitting.", "On a rigid slab the saddle has no imaginary mode, so its lowest one is left out of the rates."]}, "run_times": ["a search for a fragment's layers with the learned potential PET-MAD (192 atoms): 8,826 s on 16 vCPUs (AMD EPYC).", "anneals by molecular dynamics, and relaxations with a learned potential, and not DFT (146 atoms): 90 s on one shared H100.", "relaxations with a learned potential, and not DFT (146 atoms): 2 s on one shared H100.", "rev-vdW-DF2 relaxation of a slab in our DFT code, 4 runs (146 atoms): 480 to 1,630 s each on 16 vCPUs (AMD EPYC, Intel Xeon).", "rev-vdW-DF2 single point on a slab in our DFT code, with a search for lower electronic states, 4 runs (146 to 177 atoms): 110 to 631 s each on 16 vCPUs (AMD EPYC).", "a search for a fragment's poses with the learned potential PET-MAD (151 atoms): 2,870 s on 16 vCPUs (Intel Xeon).", "a search for a step's saddles with the learned potential PET-MAD, 4 runs (151 to 177 atoms): 4,103 to 5,261 s each on 16 vCPUs (AMD EPYC, Intel Xeon).", "a search for a fragment's poses among spectators with the learned potential PET-MAD (177 atoms): 3,233 s on 16 vCPUs (AMD EPYC).", "rev-vdW-DF2 search for a saddle and its ends in our DFT code, with the learned potential PET-MAD choosing the steps, 3 runs (177 atoms): 1,953 to 38,073 s each on 16 vCPUs (AMD EPYC, Intel Xeon).", "r²SCAN+rVV10 single point on a slab in our DFT code, with a search for lower electronic states, 2 runs (146 to 177 atoms): 307 to 326 s each on 16 vCPUs (AMD EPYC).", "optB88-vdW single point on a slab in our DFT code, with a search for lower electronic states, 2 runs (146 to 177 atoms): 103 to 131 s each on 16 vCPUs (AMD EPYC).", "RPBE single point on a slab in our DFT code, with a search for lower electronic states, 2 runs (146 to 177 atoms): 77 to 243 s each on 16 vCPUs (AMD EPYC, Intel Xeon).", "rev-vdW-DF2 force constants of an adsorbate by finite differences in our DFT code, 6 runs (177 atoms): 1,337 to 1,884 s each on 16 vCPUs (AMD EPYC, Intel Xeon)."]}